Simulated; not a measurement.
{"formula": "FeCo", "space_group": "P2_1/m", "property": "relaxed structure and formation energy", "method": {"name": "r²SCAN", "program": "dft", "known_error": "On magnetic metals in our tests, it missed measured formation enthalpies by 0.08 eV per atom and volumes by 2% on average. Its competing phases and elements may have used any of our builds. Put on one zero, their energies agreed within 0.13 meV per atom in nine of ten, but about one magnetic run in fifty ended in another state."}, "notes": ["A learned potential took the relaxation's first steps, and DFT finished it. No distortion of lower symmetry was looked for, except any that an order of spins or orbitals brings, so the crystal may be unstable against one.", "The hull is built from a list of measured and predicted phases of these elements, in the same method. Most of those were relaxed by a learned potential and then loosely by DFT, which in a few left the potential's cell as it was.", "In our tests the cohesive energies of 22 transition metals missed by 0.4 eV per atom on average, and a compound carries its elements' errors in proportion.", "The states at the Fermi level are averaged over about 0.1 eV.", "A label such as Fe1 counts that element's sites, in the structure's order.", "The formation energy is relative to ferromagnetic bcc Fe and ferromagnetic fcc Co (lower in r²SCAN than its usual form).", "r²SCAN puts the magnetic metals Cr, Fe and Co too low in energy beside many of their compounds, so one that has been made can seem unstable, most of all where that element is among its competing phases. In our tests, the formation energies of CoSb, Co₂P, Zr₂Co, HfCo₂, FeGe, FeSi and Cr₃Si lay about 0.1 to 0.2 eV per atom above measured ones, but those of Pt's alloys with Cr or Fe (CrPt₃, FePt, FePt₃ and Fe₃Pt) lay about as far below.", "r²SCAN can give a metal moments that are too large, or that the real one lacks, and can choose the wrong order."], "values": {"formation_energy_eV_per_atom": -0.164, "energy_above_hull_meV_per_atom": 55, "cohesive_energy_eV_per_atom": 4.86, "band_gap_eV": 0.0, "states_at_fermi_level_per_eV_per_atom": 0.45, "unenhanced_sommerfeld_coefficient_mJ_per_K2_per_mol_of_atoms": 1.07, "density_g_per_cm3": 8.37, "volume_Å3_per_atom": 11.38, "magnetic_order": "ferromagnetic", "kind_of_order_is_decided_in_this_method": true, "net_moment_μB_per_formula_unit": 4.69, "dimensions_of_bonding": 3, "is_polar": false, "nearest_neighbours_Å": {"Fe–Co": 2.43}, "neighbours": {"Fe1": "8 Co (7 at 2.44 to 2.46 and 1 at 2.84 Å) and 6 Fe (1 at 2.49 and 5 at 2.81 to 2.83 Å)", "Fe2": "8 Co (5 at 2.43 to 2.46 and 3 at 2.85 to 2.86 Å) and 6 Fe (3 at 2.49, 1 at 2.81 and 2 at 2.83 Å)", "Co1": "8 Fe (7 at 2.43 to 2.46 and 1 at 2.86 Å) and 6 Co (1 at 2.46 and 5 at 2.83 Å)", "Co2": "8 Fe (5 at 2.44 to 2.46 and 3 at 2.84 to 2.85 Å) and 6 Co (1 at 2.46, 2 at 2.47 and 3 at 2.83 Å)"}, "lowest_mixture_of_other_formulas": [{"formula": "Fe9Co7", "space_group": "Pm-3m", "share_of_atoms": 0.533, "formation_energy_eV_per_atom": -0.205, "structure_is_from": "the Materials Project"}, {"formula": "Fe3Co4", "space_group": "I4/mmm", "share_of_atoms": 0.467, "formation_energy_eV_per_atom": -0.189, "structure_is_from": "Alexandria"}], "energy_above_that_mixture_meV_per_atom": 33}, "measured": ["Measured on FeCo (phase not stated): band gap 0 eV (metallic, no gap).", "Measured on CoFe (wairauite, Pm-3m): density 8.23 g/cm³ (calculated from X-ray cell).", "Measured on CoFe (wairauite, Pm-3m): density 8.2 g/cm³.", "Measured on FeCo (phase not stated): density 8031 kg/m³.", "Measured on FeCo (phase not stated): saturation moment per atom 2.4 μB (293 K).", "Measured on FeCo (CuZn type, Pm-3m): saturation moment per atom 2.35 μB (0 K, ordered state).", "Measured on FeCo (Pm-3m): volume 11.66 Å³/atom (diffraction)."], "structure": {"cell": {"a": 4.708, "b": 4.004, "c": 4.905, "beta": 100.05}, "sites": [["Fe", "2e", 0.125, 0.25, 0.1851], ["Fe", "2e", 0.6327, 0.25, 0.4377], ["Co", "2e", 0.1268, 0.25, 0.6869], ["Co", "2e", 0.6278, 0.25, 0.9374]], "relaxed_in": "r²SCAN", "before_relaxation": {"source": "a calculated one from the Alexandria database", "space_group": "P2_1/m", "cell": {"a": 4.716, "b": 4.013, "c": 4.924, "beta": 100.09}, "sites": [["Fe", "2e", 0.1277, 0.25, 0.1857], ["Fe", "2e", 0.6281, 0.25, 0.4359], ["Co", "2e", 0.1247, 0.25, 0.6858], ["Co", "2e", 0.6324, 0.25, 0.9379]]}}, "notes_on_the_results": {"notes": ["The crystal lies 55 meV per atom above another structure of this formula, a measured one (COD 9004229) in space group Pm-3m. That structure has a formation energy of −0.219 eV per atom and 11.4 Å³ per atom, and is listed with 2 atoms in its primitive cell. On its own mesh of k-points, that structure's gap is zero in r²SCAN."]}, "run_times": {"relaxation_and_ground_state": ["The learned potential PET-OMat, first guess at the structure, which DFT may not use (8 atoms): 7 s on 4 vCPUs (AMD EPYC).", "r²SCAN single point, 2 runs (8 atoms): 6 s (90 k-points, spin-polarised) and 13 s (480 k-points, light settings) on 4 vCPUs (AMD EPYC).", "r²SCAN single point, 42 runs (spin-polarised): from 7 s (8 atoms, 480 k-points, light settings) to 65 s (16 atoms, 240 k-points, light settings) on 16 vCPUs, summing to 12 min.", "r²SCAN relaxation, 5 runs (spin-polarised): from 24 s (8 atoms, 420 k-points, 6 steps) to 37 s (8 atoms, 420 k-points, 9 steps) on 16 vCPUs, summing to 2.3 min.", "r²SCAN single point with band energies, 2 runs (8 atoms, 924 k-points, bands at 324 k-points, spin-polarised): 21 to 36 s each on 16 vCPUs.", "Together these used 4.1 vCPU-hours."]}}